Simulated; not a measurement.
{"formula": "BaNb2O3(AsO4)2", "space_group": "R-3m", "property": "band gap", "method": {"name": "HSE06, without phonons or spin–orbit coupling, but for the values that name the coupling", "program": "dft", "known_error": "In our tests on 25 oxides of early transition metals to which it gave 2 to 4 eV, HSE06 missed the measured gap, mostly an edge of absorption, by 0.4 eV on average, and was usually too wide."}, "structure": {"cell": {"a": 5.463, "c": 28.889}, "sites": [["Ba", "3a", 0, 0, 0], ["Nb", "6c", 0, 0, 0.1304], ["As", "6c", 0, 0, 0.3977], ["O", "6c", 0, 0, 0.3406], ["O", "9d", 0.5, 0, 0.5], ["O", "18h", 0.1652, 0.8348, 0.0844]], "relaxed_in": "r²SCAN", "starting_structure": "a calculated one, made by putting other elements into a structure from the Materials Project or the Crystallography Open Database and relaxing it with the learned potential PET-OMat"}, "values": {"band_gap_eV": 3.64, "gap_type": "direct", "valence_top_at": "Γ", "conduction_bottom_at": "Γ", "least_direct_gap_eV": 3.64, "band_gap_with_spin_orbit_eV": 3.61}, "ground_state": {"method": "r²SCAN", "program": "dft", "energy_above_hull_meV_per_atom": 9, "band_gap_eV": 2.59, "magnetic_order": "none"}, "notes_on_the_results": {"notes": ["The gap with spin–orbit coupling is HSE06's, less the 0.03 eV that the coupling takes from the gap in r²SCAN on this structure."]}, "run_times": {"this_property": ["HSE06 single point with band energies (16 atoms, 49 k-points, bands at 4 k-points): 36 s on 16 vCPUs (AMD EPYC).", "r²SCAN+SOC single point with band energies (16 atoms, 49 k-points, with a search for the band edges over many further k-points): 16 s on 16 vCPUs (AMD EPYC).", "Together these used 14 vCPU-minutes.", "Of these, the runs added for a study of the band edges with spin–orbit coupling (methods run: r²SCAN+SOC) used 4.3 vCPU-minutes.", "A calculation may also rest on runs that weren't added for it."]}}